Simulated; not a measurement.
{"formula": "Pd9PtIn2", "space_group": "P4/mmm", "property": "orbital make-up of the electronic states", "method": {"name": "r²SCAN, with Löwdin's projections of the states", "program": "our DFT code", "known_error": "In our tests on 61 crystals, our DFT code and VASP agreed within 0.05 eV on a centre and 1 point on a share nine times in ten, but another choice of orbitals often changes a share by 10 to 60% of itself, and typically moves a centre by 0.1 eV, or by 0.3 for an early metal's d and 0.7 for a metal's p."}, "notes": ["Our DFT code projects the states on free atoms' orbitals, made orthogonal by Löwdin's method, and our own script averages over energy, so counts and shares are approximate.", "A shell's centre is the mean energy of the middle 80% of its filled states, over all its element's atoms, and its marks are the means around their 10% and 90% points. Its count includes its share of the bonds, so a formally empty shell has one too.", "Energies are from the Fermi level, and states are counted down to −12 eV, or −17 for In 5s and In 5p. A shell may have gaps between its marks, so its centre is a mean and needn't be a level. Weight in a distant band can pull a mark far out, and the centre too.", "Densities of states are of both spins, and are converged to about 5%, except beside narrow peaks and in dips. Those at the Fermi level are averaged over about 0.1 eV, so beside a steep edge they take in its tail.", "The rest of the states lies in shells that aren't named, such as most elements' outer s, or in no orbital, as between the atoms. Most metals' empty p shells aren't projected on, so their neighbours' counts and shares take in part of that weight.", "These states are calculated without spin–orbit coupling, which would split In 5p and Pt 5d."], "values": {"filled_shells": {"Pd 4d": {"electrons_per_atom": 9.3, "centre_eV": -2.53, "lower_mark_eV": -4.5, "upper_mark_eV": -0.6}, "Pt 5d": {"electrons_per_atom": 9.0, "centre_eV": -2.69, "lower_mark_eV": -4.8, "upper_mark_eV": -0.3}, "In 5s": {"electrons_per_atom": 1.1, "centre_eV": -6.2, "lower_mark_eV": -7.9, "upper_mark_eV": -1.2}, "In 5p": {"electrons_per_atom": 1.9, "centre_eV": -3.69, "lower_mark_eV": -5.7, "upper_mark_eV": -1.2}}, "states_at_the_fermi_level_per_eV_per_atom": 1.0, "mean_states_per_eV_per_atom_in_ranges_from_the_fermi_level": {"−1.5 to 0 eV": 1.51, "−0.3 to 0 eV": 1.49, "0 to 0.3 eV": 0.5, "0 to 1.5 eV": 0.34}, "shares_at_the_fermi_level_percent": {"Pd 4d": 77, "Pt 5d": 14, "In 5p": 2, "In 5s": 2, "the rest": 6}, "states_at_the_fermi_level_per_eV_per_atom_of_its_element": {"Pd 4d": 1.03, "Pt 5d": 1.64, "In 5s": 0.094, "In 5p": 0.12}}, "structure": {"cell": {"a": 3.966, "c": 11.909}, "sites": [["Pd", "1a", 0, 0, 0], ["Pd", "2e", 0, 0.5, 0.5], ["Pd", "2g", 0, 0, 0.3307], ["Pd", "4i", 0, 0.5, 0.1637], ["Pt", "1c", 0.5, 0.5, 0], ["In", "2h", 0.5, 0.5, 0.3312]], "relaxed_in": "r²SCAN", "starting_structure": "a calculated one from the Alexandria database"}, "ground_state": {"method": "r²SCAN", "program": "our DFT code", "energy_above_hull_meV_per_atom": 21, "magnetic_order": "none"}, "notes_on_the_results": {"notes": ["Within 1.5 eV of the Fermi level the density of states, per eV and atom and averaged over about 0.1 eV, is highest (2.28) at the lower end of that range. Within 1.5 eV of the Fermi level it is lowest (0.21) at +1.30 eV."]}, "run_times": {"this_property": ["Our DFT code, r²SCAN single point with density of states (12 atoms, 243 k-points, 1,734-point k-mesh for the density of states): 21 s on 16 vCPUs (AMD EPYC)."]}}